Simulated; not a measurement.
{"formula": "NiIrO4", "space_group": "Cmmm", "property": "Mössbauer parameters", "of": {"nucleus": "193Ir"}, "method": {"name": "r²SCAN", "program": "dft", "known_error": "These runs use the DFT code's usual PAW data, as the ground state did."}, "notes": ["The hyperfine field rests on the calculated magnetic order, leaves out its orbital and dipolar parts, which can be as large, and isn't given as a value. It has hardly been tested at this nucleus, and may be several times off.", "Spin–orbit coupling is left out, which can move the gradients at and beside Ir. In our tests it moved some heavy elements' by next to nothing, and Bi's in Bi₂Se₃ by over half.", "The gradients are those of the magnetic state, whose order, uneven filling of the orbitals or slight distortion can give a site a gradient or an asymmetry that the structure's symmetry forbids.", "The gradient at Ir depends on how its open d shell is filled, which spin–orbit coupling, left out here, can change. In our tests on four salts of Fe with nearly degenerate d orbitals, the splittings were mostly 1.6 to 3 times too large.", "Where the asymmetry is near 1, the signs and Vzz's axis say little.", "The remaining notes are on the crystal's structure and ground state.", "r²SCAN+U can choose the wrong magnetic order, or give one to a crystal that really has none."], "caution": "The crystal's structure or ground state is in some doubt; see the notes after the results.", "values": {"sites": {"Ir": {"isomer_shift_mm_per_s": 0.69, "quadrupole_splitting_mm_per_s": 4.94, "Vzz_1e21_V_per_m2": 29.0, "asymmetry": 0.82, "Vzz_axis": "along b", "contact_hyperfine_field_T": null}}}, "structure": {"cell": {"a": 6.235, "b": 6.466, "c": 3.083}, "sites": [["Ni", "2a", 0, 0, 0], ["Ir", "2c", 0.5, 0, 0.5], ["O", "4h", 0.2052, 0, 0.5], ["O", "4i", 0, 0.3093, 0]], "relaxed_in": "r²SCAN+U (U = 2.4 eV on Ni)", "starting_structure": "a calculated one, made by putting other elements into a structure from the Materials Project or the Crystallography Open Database and relaxing it with the learned potential PET-OMat"}, "ground_state": {"method": "r²SCAN+U", "program": "dft", "energy_above_hull_meV_per_atom": 0, "magnetic_order": "antiferromagnetic"}, "notes_on_the_results": {"notes": ["The parameters are for atoms at rest. Velocities are for the γ ray of 73 keV. They are calculated without the U, on the structure and in the magnetic order that r²SCAN+U gave. The splitting has the sign of eQVzz, for the ground level's tabulated quadrupole moment Q of +751 mb (Stone, IAEA, INDC(NDS)-0833, 2021).", "At Ir the calculation gives a contact hyperfine field of size 20.9 T.", "By Löwdin's projections in the DFT code, Ir's d orbitals hold 6.68 electrons, and dxy + dx²−y² − (dxz + dyz)/2 − dz² is −0.17, with z along the axis of Vzz. These counts move charge from anions to cations, so they compare only between sites with like neighbours, and to about 0.03 electron. A positive imbalance makes Vzz more positive, but uneven p orbitals, which aren't counted, often outweigh it.", "The isomer shift is against Ir metal, from the density at the nucleus by a straight line that is fitted to the measured shifts of 7 sites. So few sites make the known error itself unsure, and five of them are complex ions, which we calculated in salts of our own choice.", "The remaining notes are on the crystal's structure and ground state.", "The electrons with a U may settle in several states, and this is the lowest that a search found in this cell.", "The crystal comes out as a metal with its U, which suits insulators: a U favours moments, and an order of charges or orbitals that would open a gap can be missed.", "We don't give the band gap with spin–orbit coupling, which is in doubt."]}, "run_times": {"this_property": ["r²SCAN single point with electric field gradients (12 atoms, 1,470 k-points, spin-polarised): 29 s on 16 vCPUs (Intel Xeon).", "r²SCAN single point with electric field gradients on a coarser k-mesh as a check (12 atoms, 720 k-points, spin-polarised): 50 s on 4 vCPUs (Intel Xeon).", "r²SCAN single point (12 atoms, 72 k-points, spin-polarised): 14 s on 4 vCPUs (AMD EPYC).", "r²SCAN single point, 2 runs (12 atoms, 720 k-points, spin-polarised): 35 to 37 s each on 16 vCPUs (AMD EPYC).", "Together these used 31 vCPU-minutes."]}}